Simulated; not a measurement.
{"formula": "PuHI2", "space_group": "R3m", "property": "orbital make-up of the electronic states", "method": {"name": "r²SCAN+rVV10, with Löwdin's projections of the states", "program": "our DFT code", "known_error": "In our tests on 61 crystals, our DFT code and VASP agreed within 0.05 eV on a centre and 1 point on a share nine times in ten, but another choice of orbitals often changes a share by 10 to 60% of itself, and typically moves a centre by 0.1 eV, or by 0.3 for an early metal's d and 0.7 for a metal's p."}, "notes": ["Our DFT code projects the states on free atoms' orbitals, made orthogonal by Löwdin's method, and our own script averages over energy, so counts and shares are approximate.", "A shell's centre is the mean energy of the middle 80% of its filled states, over all its element's atoms, and its marks are the means around their 10% and 90% points. Its count includes its share of the bonds, so a formally empty shell has one too.", "Energies are from the valence-band top, and states are counted down to −12 eV, or −17 for Pu 6d and I 5p. A shell may have gaps between its marks, so its centre is a mean and needn't be a level. Weight in a distant band can pull a mark far out, and the centre too.", "In reality the 5f states of Pu are much changed by spin–orbit coupling and by correlation, which are left out, so their figures are only a rough guide.", "The shares of the highest filled and the lowest empty state are means over any states that are degenerate with them. Those within 0.3 eV can differ, since a flatter band nearby can outweigh that state.", "The rest of the states lies in shells that aren't named, such as most elements' outer s, or in no orbital, as between the atoms. Most metals' empty p shells aren't projected on, so their neighbours' counts and shares take in part of that weight.", "The d shell of Pu is wide enough to take in part of the neighbours' states, so its weight in the filled states can be too high.", "These states are calculated without spin–orbit coupling, which would split I 5p.", "The remaining notes are on the crystal's structure and ground state.", "A partly filled 5f shell has several states in r²SCAN, and a calculation can end in one that is up to 0.1 eV per atom above the lowest, with another gap and another ranking of the magnetic orders.", "r²SCAN puts the filled 5f levels of plutonium too high and the empty ones too low, so the real gap may be much wider than r²SCAN's, as it was by 1.5 to 2 eV in our tests of three dioxides.", "With spin–orbit coupling a gap in r²SCAN+rVV10 is usually too narrow, so it needn't be nearer the real one than the gap without.", "r²SCAN+rVV10 can choose the wrong magnetic order, or give one to a crystal that really has none."], "caution": "The crystal's structure or ground state is in some doubt; see the notes after the results.", "structure": {"cell": {"a": 4.068, "c": 23.235}, "sites": [["Pu", "3a", 0, 0, 0], ["H", "3a", 0, 0, 0.3333], ["I", "3a", 0, 0, 0.5741], ["I", "3a", 0, 0, 0.7591]], "relaxed_in": "r²SCAN+rVV10", "starting_structure": "a calculated one from the Alexandria database"}, "values": {"filled_shells": {"Pu 6d": {"electrons_per_atom": 2.2, "centre_eV": null, "lower_mark_eV": null, "upper_mark_eV": -1.8}, "Pu 5f": {"electrons_per_atom": 5.3, "centre_eV": -0.77, "lower_mark_eV": -2.0, "upper_mark_eV": 0.0}, "H 1s": {"electrons_per_atom": 1.1, "centre_eV": -3.24, "lower_mark_eV": -4.9, "upper_mark_eV": -1.9}, "I 5p": {"electrons_per_atom": 5.1, "centre_eV": -2.65, "lower_mark_eV": -4.1, "upper_mark_eV": -1.7}}, "shares_within_0.3_eV_of_the_valence_band_top_percent": {"Pu 5f": 89, "I 5p": 7, "Pu 6d": 3, "H 1s": 1, "the rest": 1}, "shares_within_0.3_eV_of_the_conduction_band_bottom_percent": {"Pu 5f": 90, "Pu 6d": 4, "I 5p": 4, "H 1s": 1, "the rest": 1}, "shares_of_the_highest_filled_state_percent": {"Pu 5f": 90, "I 5p": 8, "Pu 6d": 1, "the rest": 1}, "shares_of_the_lowest_empty_state_percent": {"Pu 5f": 90, "Pu 6d": 5, "I 5p": 4, "the rest": 1}}, "ground_state": {"method": "r²SCAN+rVV10", "program": "our DFT code", "energy_above_hull_meV_per_atom": 0, "magnetic_order": "antiferromagnetic"}, "notes_on_the_results": {"notes": ["Part of Pu 6d lies far down, among the s bands, which pull its lower mark down to −11.9 eV, and can pull its centre too, which comes out at −3.92 eV, so neither is given as a value.", "The remaining notes are on the crystal's structure and ground state.", "The ground state's moments on plutonium are the spins alone, without the orbital moments that spin–orbit coupling brings. The real moments on plutonium, and their order, may be quite different, or they may vanish.", "In its magnetic order, a distortion shifts atoms by up to 0.01 Å, which is averaged out in the structure that is given."]}, "run_times": {"this_property": ["Our DFT code, r²SCAN+rVV10 single point with density of states (8 atoms, 140 k-points, 882-point k-mesh for the density of states, spin-polarised): 91 s on 16 vCPUs (AMD EPYC)."]}}